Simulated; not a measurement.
{"formula": "Mg5PdZn4", "space_group": "P4/mmm", "property": "optical response and colour of a metal", "method": {"name": "r²SCAN", "program": "dft", "known_error": "In our tests on 21 metals, its reflectance near 633 nm missed the measured one by 4 percentage points in the median, but by 19 to 28 in copper, TiN and AuAl₂, and in an earlier test by 38 in VN."}, "notes": ["The spectrum is that of independent particles, without local fields or spin–orbit coupling. The free electrons' damping isn't calculated, but taken as 0.1 eV. The transitions between bands are smeared by 0.1 eV, and their lifetimes, which would smooth peaks and dips, are left out.", "A reflectance is a flat surface's at normal incidence, and the colour is that of its mirror reflection in daylight. They and ε are means over polarisations. The film is free-standing and has that mean ε, and the sunlight is AM1.5G. The sphere is far smaller than the wavelength, and a value for a range is a mean over photon energy.", "The lowest plasmon is taken as the first energy at which ε₁ rises through zero with an ε₂ under 2, or under 5 if that zero is sharp. The strongest peak of energy loss can lie far higher. Over 8 eV ε₁ often grazes zero, so the plasmon can be many eV wide, and another zero could have counted. Its energy hasn't been tested against measurement."], "values": {"unscreened_plasma_energy_of_free_electrons_eV": 7.37, "least_unscreened_plasma_energy_over_polarisations_eV": 6.62, "polarisation_of_plasmon_and_onset": "across c", "lowest_plasmon_eV": 12.22, "interband_onset_eV": null, "reflectance_percent": {"450 nm": 78, "550 nm": 84, "633 nm": 86, "650 nm": 86}, "permittivity_at_633_nm": {"ε1": -28, "ε2": 14}, "interband_ε2": {"0.5 eV": 88, "0.75 eV": 105, "1 eV": 69, "1.25 eV": 42, "1.5 eV": 24, "2 eV": 12, "3 eV": 7.2, "5 eV": 1.8}, "plasmonic_quality_−ε1/ε2_at_633_nm": 2.0, "colour_CIELAB": {"L*": 93, "a*": 0, "b*": 4, "C*": 4}, "sunlight_absorbed_by_an_opaque_piece_percent": 15, "daylight_through_a_10_nm_film_percent": 23, "width_of_hyperbolic_range_eV": 0.0, "absorption_of_a_small_sphere_in_water_um2_per_um3": {"400 to 700 nm": 10, "700 to 1350 nm": 1.3}, "mean_interband_ε2_from_800_to_2500_nm": 67}, "structure": {"cell": {"a": 3.237, "c": 16.235}, "sites": [["Mg", "1a", 0, 0, 0], ["Mg", "2g", 0, 0, 0.2041], ["Mg", "2g", 0, 0, 0.408], ["Pd", "1d", 0.5, 0.5, 0.5], ["Zn", "2h", 0.5, 0.5, 0.1012], ["Zn", "2h", 0.5, 0.5, 0.3079]], "relaxed_in": "r²SCAN", "starting_structure": "a calculated one from the Alexandria database"}, "ground_state": {"method": "r²SCAN", "program": "dft", "energy_above_hull_meV_per_atom": 56, "magnetic_order": "none"}, "notes_on_the_results": {"notes": ["The free electrons' plasma energy is 7.37 eV (7.7 across c and 6.6 along c). The plasmon is given for light polarised across c, where the crystal conducts best. With the transitions between bands, the lowest plasmon lies at 12.22 eV, where that polarisation's ε₁ rises through zero and ε₂, with the free electrons' part, is 0.61.", "For light polarised across c, the ε₂ of the transitions between bands is already over 1 at 0.3 eV, the lowest energy that is looked at, so no onset is given. A clear window, in which it stays under 1 just above the plasmon, is looked for only where the plasmon lies under 5 eV.", "At 633 nm, depending on the polarisation, it reflects 87% across c and 82% along c, a contrast of 6 points by the unrounded values.", "The absorption of a small sphere of it in water has no strong, clear peak between 0.5 and 5 eV, but rises to 195 μm² per μm³ by 5 eV. The sphere's plasmon needs ε₁ near −3.5 and a small ε₂."]}, "run_times": {"this_property": ["r²SCAN single point with independent-particle optics (10 atoms, 507 k-points, 116 bands, k·p interpolation between the k-points): 80 s on 4 vCPUs (AMD EPYC)."]}}